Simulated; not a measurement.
{"formula": "Tl3U2VS6", "space_group": "C2/m", "property": "effective masses", "method": {"name": "r²SCAN without spin–orbit coupling or phonons, as the bare bands' conductivity masses, averaged over each edge's carriers at 300 K", "program": "The DFT code and BoltzTraP2 26.3.1", "known_error": "We have no test on magnets or on f bands, whose masses depend strongly on the functional."}, "notes": ["A carrier's mass is the harmonic mean over directions.", "The distance to the next band is the least at one k-point, among the states within 0.1 eV of the edge.", "A density-of-states mass is that of one band with both spins which would hold as many carriers.", "The moments are held in their order, which a real crystal may have lost at 300 K. Another order, even of nearly the same energy, can halve or double a heavy mass.", "In reality an actinide's 5f bands are much changed by spin–orbit coupling and by correlation, which are left out, so the figures for any edge that is made of them are only a rough guide.", "Coordinates of k are in the reciprocal axes of the conventional cell.", "The remaining notes are on the crystal's structure and ground state.", "A partly filled 5f shell has several states in r²SCAN, and a calculation can end in one that is up to 0.1 eV per atom above the lowest, with another gap and another ranking of the magnetic orders.", "The ground state's moments on uranium are the spins alone, without the orbital moments that spin–orbit coupling brings. The real moments on uranium, and their order, may be quite different, or they may vanish.", "r²SCAN puts the filled 5f levels of uranium too high and the empty ones too low, so the real gap may be much wider than r²SCAN's.", "The ground state's two gaps alone don't show whether spin–orbit coupling has inverted the bands.", "r²SCAN can choose the wrong magnetic order, or give one to a crystal that really has none."], "caution": "Some of these results are doubtful; see the notes after them.", "values": {"electron_mass_mₑ": 2.4, "electron_masses_by_direction_mₑ": {"at 7° from [101]": 1.9, "along b": 2.1, "at 14° from [10−1]": 3.7}, "electron_density_of_states_mass_mₑ": 2.3, "effective_density_of_conduction_states_at_300_K_per_cm3": 8.5e+19, "conduction_bottom_at": "zone-boundary point k = (0, 1, 0)", "distance_to_the_next_conduction_band_of_its_spin_eV": 0.0, "distance_to_the_conduction_bottom_of_the_other_spin_eV": 0.16, "hole_mass_mₑ": 1.0, "hole_masses_by_direction_mₑ": {"along b": 0.49, "at 20° from the normal to the bc plane": 1.4, "at 20° from c": 7.0}, "hole_density_of_states_mass_mₑ": 1.1, "effective_density_of_valence_states_at_300_K_per_cm3": 2.7e+19, "valence_top_at": "zone-boundary point k = (0, 1, 0)", "distance_to_the_next_valence_band_of_its_spin_eV": 0.28, "distance_to_the_valence_top_of_the_other_spin_eV": 1.65}, "structure": {"cell": {"a": 6.925, "b": 11.734, "c": 7.861, "beta": 106.83}, "sites": [["Tl", "2a", 0, 0, 0], ["Tl", "4g", 0, 0.3315, 0], ["U", "4h", 0, 0.1676, 0.5], ["V", "2d", 0, 0.5, 0.5], ["S", "4i", 0.2461, 0, 0.6958], ["S", "8j", 0.221, 0.3419, 0.6934]], "relaxed_in": "r²SCAN", "starting_structure": "a calculated one from the Alexandria database"}, "ground_state": {"method": "r²SCAN", "program": "dft", "energy_above_hull_meV_per_atom": 45, "magnetic_order": "ferromagnetic", "kind_of_order_is_decided_in_this_method": false}, "notes_on_the_results": {"notes": ["Spin–orbit coupling, which is left out, takes much of r²SCAN's gap, so the real masses may be far from these, and even several times lighter.", "The gap of these bands, 0.15 eV, is well under HSE06's, 0.47, so their edges may be other states than the real ones, or have other shapes.", "The real crystal may be a metal, without these band edges.", "The remaining notes are on the crystal's structure and ground state.", "The magnetic order is undecided, since the runs disagree on how the lowest states rank.", "The magnetic order is in doubt, since the runs that ranked the orders may have filled the orbitals differently."]}, "run_times": {"this_property": ["r²SCAN single point with band energies, 6 runs (12 atoms, 360 k-points, spin-polarised): from 8.1 min (bands at 55 k-points) to 15 min (bands at 320 k-points) on 16 vCPUs (Intel Xeon), summing to 65 min.", "BoltzTraP2, band interpolation and Boltzmann transport (12 atoms, 8 bands, 663 irreducible k-points): 33 s on 4 vCPUs (Intel Xeon).", "Together these used 17 vCPU-hours."]}}